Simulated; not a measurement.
{"material": "amorphous Ge₂Y₂O₇ on 4H-SiC", "family": "amorphous insulators on GaN and silicon carbide", "design": {"channel": "4H-SiC", "host": "Y", "guest": "Ge", "share": 0.5, "nitrogen": 0}, "what": "one periodic stack of amorphous Ge₂Y₂O₇ and 4H-SiC(0001), with two interfaces", "formula": "Y18C120Ge18H24O75Si120", "method": "Quenched from the melt with the learned potential PET-MAD, and partly relaxed in r²SCAN with the channel's inner planes held. The barriers use this stack's line-up, HSE06 edges for the channel, and dielectric-dependent PBE0 edges for the vibrating glass. The channel is two mirrored halves, whose backs are capped with hydrogen and face each other across a gap.", "check_against_measurements": {"summary": "Barriers for holes were compared with 18 photoemission values from three groups, mostly of simple oxides on GaN. A change of insulator within one group's values was 0.63 eV off, against 1.03 eV for predicting no change, but among the metal oxides alone it was hardly better than predicting no change. Barriers for electrons failed the same check (1.6 eV off, no better than no change), and oxynitrides, the interface's own dipole and the other properties are unchecked.", "properties": {"barrier for holes": {"bar": "missed, with an error in a change of 0.63 eV, where 0.5 was allowed and predicting no change gives 1.03", "least_change_taken_as_resolved": "0.65 eV"}}, "failed": {"barrier for electrons": "an error in a change of 1.63 eV, against a bar of 0.50 and 1.60 for predicting no change"}}, "known_limit": "Against 12 measured cases on GaN and SiC, ten of this method's conduction edges were within about 0.8 eV, as often high as low. MgO's was about 3 eV too low, and that of an oxide of Al and Ti 1.5 eV too high. So a change in the barrier for electrons between insulators was no better than predicting none.", "caveats": ["By our own rule, a cell is partly crystallised if its cations' strongest Bragg peak is over half a perfect crystal's. Glassy ones have 0.15 to 0.4 of it, and some lie between.", "The hybrid's gaps of these glasses can miss those of real films by about 2 eV either way. Silica's is 9.9 eV against a measured 8.9 (Afanas'ev and Stesmans, 2000), and MgO's barriers on GaN are 2.3 eV for holes and 0.1 for electrons, against a measured 1.2 and 2.8 (Supardan and colleagues, 2019)."], "quench_ps": 13.8, "partly_crystallised": false, "strongest_bragg_peak_of_the_cations": 0.268, "barriers_ev": {"electrons": 0.8, "holes": 2.095}, "r2scan_gap_at_one_k_point_ev": 0.004, "largest_force_left_ev_angstrom": 0.108, "structure_from_learned_potential": {"lattice_angstrom": [[9.228, 5.328, 0.0], [-9.228, 5.328, 0.0], [0.0, 0.0, 46.922]], "sites_fractional": [["Si", 0.9993, 0.4999, 0.585], ["Si", 0.1732, 0.8369, 0.5845], ["Si", 1.0, 0.0009, 0.5841], ["Si", 0.1646, 0.3365, 0.5842], ["Si", 0.3355, 0.6697, 0.5865], ["Si", 0.3326, 0.1711, 0.5864], ["Si", 0.5026, 0.5029, 0.5824], ["Si", 0.6681, 0.8359, 0.5842], ["Si", 0.5016, 0.0041, 0.5873], ["Si", 0.6647, 0.3357, 0.5831], ["Si", 0.8335, 0.6693, 0.582], ["Si", 0.8346, 0.1705, 0.5854], ["C", 0.1681, 0.6676, 0.5713], ["C", 0.3368, 0.0059, 0.5718], ["C", 0.1663, 0.1682, 0.5714], ["C", 0.335, 0.5036, 0.5711], ["C", 0.5002, 0.8373, 0.5718], ["C", 0.498, 0.3338, 0.5702], ["C", 0.6682, 0.6694, 0.5694], ["C", 0.835, 0.003, 0.5709], ["C", 0.6657, 0.1685, 0.5715], ["C", 0.833, 0.5018, 0.5705], ["C", 0.0027, 0.8347, 0.5709], ["C", 0.9992, 0.3354, 0.5703], ["Si", 0.1674, 0.6667, 0.5311], ["Si", 0.3346, 0.0014, 0.5313], ["Si", 0.1666, 0.1668, 0.531], ["Si", 0.3334, 0.5011, 0.5308], ["Si", 0.4994, 0.8343, 0.5314], ["Si", 0.499, 0.3325, 0.5304], ["Si", 0.6667, 0.6672, 0.5299], ["Si", 0.8338, 0.001, 0.5308], ["Si", 0.6659, 0.1662, 0.5311], ["Si", 0.8334, 0.5001, 0.5303], ["Si", 0.0006, 0.8336, 0.5304], ["Si", 0.9997, 0.3336, 0.5307], ["C", 0.1667, 0.5, 0.5171], ["C", 0.3333, 0.8333, 0.5171], ["C", 0.1667, 1.0, 0.5171], ["C", 0.3333, 0.3333, 0.5171], ["C", 0.5, 0.6667, 0.5171], ["C", 0.5, 0.1667, 0.5171], ["C", 0.6667, 0.5, 0.5171], ["C", 0.8333, 0.8333, 0.5171], ["C", 0.6667, 1.0, 0.5171], ["C", 0.8333, 0.3333, 0.5171], ["C", 0.0, 0.6667, 0.5171], ["C", 0.0, 0.1667, 0.5171], ["Si", 0.1667, 0.5, 0.4767], ["Si", 0.3333, 0.8333, 0.4767], ["Si", 0.1667, 1.0, 0.4767], ["Si", 0.3333, 0.3333, 0.4767], ["Si", 0.5, 0.6667, 0.4767], ["Si", 0.5, 0.1667, 0.4767], ["Si", 0.6667, 0.5, 0.4767], ["Si", 0.8333, 0.8333, 0.4767], ["Si", 0.6667, 1.0, 0.4767], ["Si", 0.8333, 0.3333, 0.4767], ["Si", 0.0, 0.6667, 0.4767], ["Si", 0.0, 0.1667, 0.4767], ["C", 0.1667, 0.6667, 0.4633], ["C", 0.3333, 0.0, 0.4633], ["C", 0.1667, 0.1667, 0.4633], ["C", 0.3333, 0.5, 0.4633], ["C", 0.5, 0.8333, 0.4633], ["C", 0.5, 0.3333, 0.4633], ["C", 0.6667, 0.6667, 0.4633], ["C", 0.8333, 0.0, 0.4633], ["C", 0.6667, 0.1667, 0.4633], ["C", 0.8333, 0.5, 0.4633], ["C", 0.0, 0.8333, 0.4633], ["C", 0.0, 0.3333, 0.4633], ["Si", 0.1667, 0.6667, 0.423], ["Si", 0.3333, 0.0, 0.423], ["Si", 0.1667, 0.1667, 0.423], ["Si", 0.3333, 0.5, 0.423], ["Si", 0.5, 0.8333, 0.423], ["Si", 0.5, 0.3333, 0.423], ["Si", 0.6667, 0.6667, 0.423], ["Si", 0.8333, 0.0, 0.423], ["Si", 0.6667, 0.1667, 0.423], ["Si", 0.8333, 0.5, 0.423], ["Si", 0.0, 0.8333, 0.423], ["Si", 0.0, 0.3333, 0.423], ["C", 1.0, 0.5, 0.4098], ["C", 0.1667, 0.8333, 0.4098], ["C", 0.0, 0.0, 0.4098], ["C", 0.1667, 0.3333, 0.4098], ["C", 0.3333, 0.6667, 0.4098], ["C", 0.3333, 0.1667, 0.4098], ["C", 0.5, 0.5, 0.4098], ["C", 0.6667, 0.8333, 0.4098], ["C", 0.5, 1.0, 0.4098], ["C", 0.6667, 0.3333, 0.4098], ["C", 0.8333, 0.6667, 0.4098], ["C", 0.8333, 0.1667, 0.4098], ["Si", 1.0, 0.5, 0.3694], ["Si", 0.1667, 0.8333, 0.3694], ["Si", 0.0, 0.0, 0.3694], ["Si", 0.1667, 0.3333, 0.3694], ["Si", 0.3333, 0.6667, 0.3694], ["Si", 0.3333, 0.1667, 0.3694], ["Si", 0.5, 0.5, 0.3694], ["Si", 0.6667, 0.8333, 0.3694], ["Si", 0.5, 1.0, 0.3694], ["Si", 0.6667, 0.3333, 0.3694], ["Si", 0.8333, 0.6667, 0.3694], ["Si", 0.8333, 0.1667, 0.3694], ["C", 0.1667, 0.6667, 0.356], ["C", 0.3333, 0.0, 0.356], ["C", 0.1667, 0.1667, 0.356], ["C", 0.3333, 0.5, 0.356], ["C", 0.5, 0.8333, 0.356], ["C", 0.5, 0.3333, 0.356], ["C", 0.6667, 0.6667, 0.356], ["C", 0.8333, 0.0, 0.356], ["C", 0.6667, 0.1667, 0.356], ["C", 0.8333, 0.5, 0.356], ["C", 0.0, 0.8333, 0.356], ["C", 0.0, 0.3333, 0.356], ["H", 0.1667, 0.6667, 0.3332], ["H", 0.3333, 0.0, 0.3332], ["H", 0.1667, 0.1667, 0.3332], ["H", 0.3333, 0.5, 0.3332], ["H", 0.5, 0.8333, 0.3332], ["H", 0.5, 0.3333, 0.3332], ["H", 0.6667, 0.6667, 0.3332], ["H", 0.8333, 0.0, 0.3332], ["H", 0.6667, 0.1667, 0.3332], ["H", 0.8333, 0.5, 0.3332], ["H", 0.0, 0.8333, 0.3332], ["H", 0.0, 0.3333, 0.3332], ["Si", 0.0033, 0.5034, 0.9983], ["Si", 0.1659, 0.8333, 0.0016], ["Si", 0.9972, 0.9975, 0.999], ["Si", 0.1631, 0.3309, 0.9984], ["Si", 0.3345, 0.6683, 0.9985], ["Si", 0.3321, 0.1707, 0.0019], ["Si", 0.5011, 0.505, 0.0002], ["Si", 0.6665, 0.8365, 0.9987], ["Si", 0.497, 0.0031, 0.9993], ["Si", 0.6678, 0.3408, 0.9989], ["Si", 0.8339, 0.6649, 0.0011], ["Si", 0.8332, 0.1762, 0.9999], ["C", 0.169, 0.6691, 0.0136], ["C", 0.3323, 0.0022, 0.0142], ["C", 0.1632, 0.1651, 0.0136], ["C", 0.3324, 0.5003, 0.0127], ["C", 0.5, 0.837, 0.0126], ["C", 0.5003, 0.3376, 0.0136], ["C", 0.6678, 0.6703, 0.0136], ["C", 0.8331, 0.004, 0.0127], ["C", 0.6624, 0.1703, 0.0127], ["C", 0.8348, 0.4998, 0.0139], ["C", 0.9992, 0.8333, 0.0139], ["C", 0.0018, 0.3374, 0.0136], ["Si", 0.1671, 0.6666, 0.0533], ["Si", 0.3334, 0.0001, 0.054], ["Si", 0.1654, 0.1664, 0.0535], ["Si", 0.3328, 0.4999, 0.053], ["Si", 0.5001, 0.8341, 0.053], ["Si", 0.5004, 0.3344, 0.0536], ["Si", 0.6667, 0.6675, 0.0535], ["Si", 0.8334, 0.0007, 0.0529], ["Si", 0.6658, 0.1675, 0.0531], ["Si", 0.8337, 0.4993, 0.0535], ["Si", 0.9997, 0.8334, 0.0538], ["Si", 0.0007, 0.3343, 0.0532], ["C", 0.1667, 0.5, 0.067], ["C", 0.3333, 0.8333, 0.067], ["C", 0.1667, 1.0, 0.067], ["C", 0.3333, 0.3333, 0.067], ["C", 0.5, 0.6667, 0.067], ["C", 0.5, 0.1667, 0.067], ["C", 0.6667, 0.5, 0.067], ["C", 0.8333, 0.8333, 0.067], ["C", 0.6667, 1.0, 0.067], ["C", 0.8333, 0.3333, 0.067], ["C", 0.0, 0.6667, 0.067], ["C", 0.0, 0.1667, 0.067], ["Si", 0.1667, 0.5, 0.1073], ["Si", 0.3333, 0.8333, 0.1073], ["Si", 0.1667, 1.0, 0.1073], ["Si", 0.3333, 0.3333, 0.1073], ["Si", 0.5, 0.6667, 0.1073], ["Si", 0.5, 0.1667, 0.1073], ["Si", 0.6667, 0.5, 0.1073], ["Si", 0.8333, 0.8333, 0.1073], ["Si", 0.6667, 1.0, 0.1073], ["Si", 0.8333, 0.3333, 0.1073], ["Si", 0.0, 0.6667, 0.1073], ["Si", 0.0, 0.1667, 0.1073], ["C", 0.1667, 0.6667, 0.1208], ["C", 0.3333, 0.0, 0.1208], ["C", 0.1667, 0.1667, 0.1208], ["C", 0.3333, 0.5, 0.1208], ["C", 0.5, 0.8333, 0.1208], ["C", 0.5, 0.3333, 0.1208], ["C", 0.6667, 0.6667, 0.1208], ["C", 0.8333, 0.0, 0.1208], ["C", 0.6667, 0.1667, 0.1208], ["C", 0.8333, 0.5, 0.1208], ["C", 0.0, 0.8333, 0.1208], ["C", 0.0, 0.3333, 0.1208], ["Si", 0.1667, 0.6667, 0.161], ["Si", 0.3333, 0.0, 0.161], ["Si", 0.1667, 0.1667, 0.161], ["Si", 0.3333, 0.5, 0.161], ["Si", 0.5, 0.8333, 0.161], ["Si", 0.5, 0.3333, 0.161], ["Si", 0.6667, 0.6667, 0.161], ["Si", 0.8333, 0.0, 0.161], ["Si", 0.6667, 0.1667, 0.161], ["Si", 0.8333, 0.5, 0.161], ["Si", 0.0, 0.8333, 0.161], ["Si", 0.0, 0.3333, 0.161], ["C", 1.0, 0.5, 0.1743], ["C", 0.1667, 0.8333, 0.1743], ["C", 0.0, 0.0, 0.1743], ["C", 0.1667, 0.3333, 0.1743], ["C", 0.3333, 0.6667, 0.1743], ["C", 0.3333, 0.1667, 0.1743], ["C", 0.5, 0.5, 0.1743], ["C", 0.6667, 0.8333, 0.1743], ["C", 0.5, 1.0, 0.1743], ["C", 0.6667, 0.3333, 0.1743], ["C", 0.8333, 0.6667, 0.1743], ["C", 0.8333, 0.1667, 0.1743], ["Si", 1.0, 0.5, 0.2146], ["Si", 0.1667, 0.8333, 0.2146], ["Si", 0.0, 0.0, 0.2146], ["Si", 0.1667, 0.3333, 0.2146], ["Si", 0.3333, 0.6667, 0.2146], ["Si", 0.3333, 0.1667, 0.2146], ["Si", 0.5, 0.5, 0.2146], ["Si", 0.6667, 0.8333, 0.2146], ["Si", 0.5, 1.0, 0.2146], ["Si", 0.6667, 0.3333, 0.2146], ["Si", 0.8333, 0.6667, 0.2146], ["Si", 0.8333, 0.1667, 0.2146], ["C", 0.1667, 0.6667, 0.2281], ["C", 0.3333, 0.0, 0.2281], ["C", 0.1667, 0.1667, 0.2281], ["C", 0.3333, 0.5, 0.2281], ["C", 0.5, 0.8333, 0.2281], ["C", 0.5, 0.3333, 0.2281], ["C", 0.6667, 0.6667, 0.2281], ["C", 0.8333, 0.0, 0.2281], ["C", 0.6667, 0.1667, 0.2281], ["C", 0.8333, 0.5, 0.2281], ["C", 0.0, 0.8333, 0.2281], ["C", 0.0, 0.3333, 0.2281], ["H", 0.1667, 0.6667, 0.2509], ["H", 0.3333, 0.0, 0.2509], ["H", 0.1667, 0.1667, 0.2509], ["H", 0.3333, 0.5, 0.2509], ["H", 0.5, 0.8333, 0.2509], ["H", 0.5, 0.3333, 0.2509], ["H", 0.6667, 0.6667, 0.2509], ["H", 0.8333, 0.0, 0.2509], ["H", 0.6667, 0.1667, 0.2509], ["H", 0.8333, 0.5, 0.2509], ["H", 0.0, 0.8333, 0.2509], ["H", 0.0, 0.3333, 0.2509], ["Y", 0.1786, 0.5762, 0.93], ["Y", 0.1945, 0.2355, 0.7735], ["O", 0.6621, 0.3489, 0.6184], ["O", 0.3478, 0.6969, 0.7682], ["Y", 0.833, 0.0389, 0.9403], ["O", 0.5164, 0.5015, 0.6174], ["O", 0.7911, 0.5008, 0.663], ["O", 0.0515, 0.5967, 0.7768], ["Ge", 0.3211, 0.0078, 0.9501], ["Y", 0.1439, 0.6577, 0.6484], ["Y", 0.237, 0.253, 0.9266], ["O", 0.6513, 0.8514, 0.8495], ["O", 0.3432, 0.8286, 0.6739], ["Ge", 0.5981, 0.6724, 0.8416], ["Ge", 0.45, 0.6184, 0.7814], ["O", 0.9854, 0.9782, 0.9644], ["O", 0.9278, 0.1641, 0.8447], ["O", 0.3003, 0.4718, 0.917], ["Y", 0.8681, 0.6633, 0.6987], ["O", 0.0848, 0.1475, 0.7303], ["O", 0.1383, 0.1491, 0.6726], ["O", 0.664, 0.8382, 0.9642], ["O", 0.9799, 0.8529, 0.8823], ["O", 0.9965, 0.6437, 0.847], ["Ge", 0.0076, 0.4209, 0.765], ["O", 0.2654, 0.8794, 0.8051], ["O", 0.0198, 0.5184, 0.9647], ["O", 0.3716, 0.4455, 0.7697], ["O", 0.0359, 0.314, 0.789], ["O", 0.3434, 0.6682, 0.9644], ["O", 0.6652, 0.3616, 0.9642], ["O", 0.3223, 0.1296, 0.7657], ["Ge", 0.0851, 0.7703, 0.8744], ["O", 0.9928, 0.5011, 0.6192], ["O", 0.2644, 0.8906, 0.8649], ["O", 0.8367, 0.317, 0.7481], ["O", 0.5023, 0.0087, 0.6231], ["O", 0.5167, 0.5158, 0.9651], ["O", 0.0095, 0.1118, 0.9095], ["Ge", 0.6761, 0.82, 0.7362], ["O", 0.5197, 0.3768, 0.9183], ["Y", 0.8843, 0.0427, 0.6929], ["Ge", 0.6663, 0.4997, 0.6377], ["Ge", 0.5392, 0.4099, 0.8809], ["O", 0.3752, 0.3343, 0.7063], ["O", 0.3326, 0.1797, 0.6214], ["O", 0.5305, 0.7522, 0.7124], ["Y", 0.3271, 0.0181, 0.6536], ["O", 0.529, 0.2203, 0.6742], ["O", 0.3372, 0.6743, 0.6215], ["O", 0.065, 0.6826, 0.9075], ["Y", 0.4951, 0.9019, 0.8751], ["O", 0.7429, 0.6541, 0.8287], ["O", 0.6838, 0.4731, 0.7182], ["Ge", 0.657, 0.5026, 0.9447], ["O", 0.7258, 0.6549, 0.9217], ["O", 0.7171, 0.453, 0.872], ["O", 0.5325, 0.5738, 0.8738], ["Ge", 0.2245, 0.7561, 0.7794], ["O", 0.2392, 0.0139, 0.9196], ["Ge", 0.1234, 0.2912, 0.8359], ["Y", 0.9785, 0.8058, 0.9312], ["O", 0.6912, 0.9374, 0.9034], ["O", 0.3782, 0.7578, 0.9084], ["O", 0.5451, 0.4871, 0.6666], ["O", 0.2541, 0.8439, 0.7443], ["O", 0.9996, 0.9863, 0.6193], ["O", 0.8233, 0.6708, 0.6187], ["Y", 0.5135, 0.6817, 0.9271], ["O", 0.8335, 0.6531, 0.9668], ["O", 0.1279, 0.4601, 0.7346], ["O", 0.1715, 0.8466, 0.9661], ["O", 0.3312, 0.1655, 0.9668], ["O", 0.8291, 0.1768, 0.6192], ["Y", 0.3133, 0.7071, 0.7143], ["O", 0.1728, 0.164, 0.8189], ["O", 0.826, 0.1921, 0.9663], ["O", 0.1665, 0.3429, 0.6183], ["Ge", 0.81, 0.5386, 0.8401], ["O", 0.1852, 0.8438, 0.619], ["Y", 0.8741, 0.9812, 0.8732], ["O", 0.786, 0.404, 0.8171], ["Ge", 0.215, 0.1655, 0.7063], ["O", 0.5479, 0.0907, 0.8476], ["O", 0.6988, 0.0319, 0.6726], ["O", 0.3967, 0.2611, 0.8653], ["Ge", 0.6964, 0.1328, 0.7518], ["O", 0.754, 0.0179, 0.7355], ["Ge", 0.0569, 0.4356, 0.6991], ["Y", 0.7442, 0.2395, 0.6536], ["O", 0.6269, 0.7443, 0.7702], ["O", 0.8128, 0.8266, 0.6681], ["Ge", 0.3574, 0.037, 0.7406], ["O", 0.1575, 0.3126, 0.9646], ["O", 0.8312, 0.8267, 0.7232], ["O", 0.4491, 0.6174, 0.8188], ["O", 0.2755, 0.0376, 0.7071], ["Ge", 0.5519, 0.371, 0.6942], ["Y", 0.3385, 0.0743, 0.8355], ["Y", 0.5455, 0.8429, 0.6514], ["O", 0.0477, 0.5971, 0.697], ["Ge", 0.9304, 0.8367, 0.6416], ["O", 0.0496, 0.812, 0.664], ["Y", 0.3024, 0.3673, 0.651], ["Y", 0.7497, 0.1923, 0.8246], ["O", 0.4752, 0.0065, 0.9639], ["O", 0.5389, 0.0959, 0.7323], ["O", 0.6543, 0.0838, 0.7864], ["O", 0.2207, 0.5058, 0.6791], ["O", 0.9192, 0.2753, 0.6872], ["O", 0.6701, 0.8278, 0.618]]}, "structure_after_r2scan": {"lattice_angstrom": [[9.228, 5.328, 0.0], [-9.228, 5.328, 0.0], [0.0, 0.0, 46.922]], "sites_fractional": [["Si", 0.9996, 0.4983, 0.5846], ["Si", 0.1733, 0.8344, 0.5846], ["Si", 0.9996, 0.9978, 0.5844], ["Si", 0.1659, 0.3352, 0.5844], ["Si", 0.3364, 0.6681, 0.5864], ["Si", 0.333, 0.1688, 0.5865], ["Si", 0.5033, 0.5015, 0.5826], ["Si", 0.6678, 0.8345, 0.5841], ["Si", 0.5029, 0.0029, 0.5873], ["Si", 0.6653, 0.3336, 0.5829], ["Si", 0.833, 0.667, 0.582], ["Si", 0.8358, 0.1686, 0.585], ["C", 0.1679, 0.6653, 0.5711], ["C", 0.336, 0.0032, 0.5718], ["C", 0.1655, 0.1653, 0.5715], ["C", 0.335, 0.5012, 0.5711], ["C", 0.4994, 0.8353, 0.5716], ["C", 0.4976, 0.3315, 0.5702], ["C", 0.6677, 0.6675, 0.5694], ["C", 0.8347, 0.0003, 0.5708], ["C", 0.6659, 0.1665, 0.5713], ["C", 0.8324, 0.4998, 0.5703], ["C", 0.0023, 0.832, 0.5709], ["C", 0.9998, 0.3331, 0.5702], ["Si", 0.1677, 0.6667, 0.531], ["Si", 0.3349, 0.0014, 0.5313], ["Si", 0.1668, 0.1667, 0.5311], ["Si", 0.3339, 0.5011, 0.5309], ["Si", 0.4998, 0.8343, 0.5313], ["Si", 0.4992, 0.3325, 0.5304], ["Si", 0.667, 0.6672, 0.5299], ["Si", 0.8342, 0.0008, 0.5308], ["Si", 0.6664, 0.1663, 0.531], ["Si", 0.8336, 0.5001, 0.5303], ["Si", 0.0009, 0.8334, 0.5306], ["Si", 0.0004, 0.3336, 0.5306], ["C", 0.1667, 0.5, 0.5171], ["C", 0.3333, 0.8333, 0.5171], ["C", 0.1667, 1.0, 0.5171], ["C", 0.3333, 0.3333, 0.5171], ["C", 0.5, 0.6667, 0.5171], ["C", 0.5, 0.1667, 0.5171], ["C", 0.6667, 0.5, 0.5171], ["C", 0.8333, 0.8333, 0.5171], ["C", 0.6667, 1.0, 0.5171], ["C", 0.8333, 0.3333, 0.5171], ["C", 0.0, 0.6667, 0.5171], ["C", 0.0, 0.1667, 0.5171], ["Si", 0.1667, 0.5, 0.4767], ["Si", 0.3333, 0.8333, 0.4767], ["Si", 0.1667, 1.0, 0.4767], ["Si", 0.3333, 0.3333, 0.4767], ["Si", 0.5, 0.6667, 0.4767], ["Si", 0.5, 0.1667, 0.4767], ["Si", 0.6667, 0.5, 0.4767], ["Si", 0.8333, 0.8333, 0.4767], ["Si", 0.6667, 1.0, 0.4767], ["Si", 0.8333, 0.3333, 0.4767], ["Si", 0.0, 0.6667, 0.4767], ["Si", 0.0, 0.1667, 0.4767], ["C", 0.1667, 0.6667, 0.4633], ["C", 0.3333, 0.0, 0.4633], ["C", 0.1667, 0.1667, 0.4633], ["C", 0.3333, 0.5, 0.4633], ["C", 0.5, 0.8333, 0.4633], ["C", 0.5, 0.3333, 0.4633], ["C", 0.6667, 0.6667, 0.4633], ["C", 0.8333, 0.0, 0.4633], ["C", 0.6667, 0.1667, 0.4633], ["C", 0.8333, 0.5, 0.4633], ["C", 0.0, 0.8333, 0.4633], ["C", 0.0, 0.3333, 0.4633], ["Si", 0.1667, 0.6667, 0.423], ["Si", 0.3333, 0.0, 0.423], ["Si", 0.1667, 0.1667, 0.423], ["Si", 0.3333, 0.5, 0.423], ["Si", 0.5, 0.8333, 0.423], ["Si", 0.5, 0.3333, 0.423], ["Si", 0.6667, 0.6667, 0.423], ["Si", 0.8333, 0.0, 0.423], ["Si", 0.6667, 0.1667, 0.423], ["Si", 0.8333, 0.5, 0.423], ["Si", 0.0, 0.8333, 0.423], ["Si", 0.0, 0.3333, 0.423], ["C", 1.0, 0.5, 0.4098], ["C", 0.1667, 0.8333, 0.4098], ["C", 0.0, 0.0, 0.4098], ["C", 0.1667, 0.3333, 0.4098], ["C", 0.3333, 0.6667, 0.4098], ["C", 0.3333, 0.1667, 0.4098], ["C", 0.5, 0.5, 0.4098], ["C", 0.6667, 0.8333, 0.4098], ["C", 0.5, 1.0, 0.4098], ["C", 0.6667, 0.3333, 0.4098], ["C", 0.8333, 0.6667, 0.4098], ["C", 0.8333, 0.1667, 0.4098], ["Si", 1.0, 0.5, 0.3694], ["Si", 0.1667, 0.8333, 0.3694], ["Si", 0.0, 0.0, 0.3694], ["Si", 0.1667, 0.3333, 0.3694], ["Si", 0.3333, 0.6667, 0.3694], ["Si", 0.3333, 0.1667, 0.3694], ["Si", 0.5, 0.5, 0.3694], ["Si", 0.6667, 0.8333, 0.3694], ["Si", 0.5, 1.0, 0.3694], ["Si", 0.6667, 0.3333, 0.3694], ["Si", 0.8333, 0.6667, 0.3694], ["Si", 0.8333, 0.1667, 0.3694], ["C", 0.1667, 0.6667, 0.356], ["C", 0.3333, 0.0, 0.356], ["C", 0.1667, 0.1667, 0.356], ["C", 0.3333, 0.5, 0.356], ["C", 0.5, 0.8333, 0.356], ["C", 0.5, 0.3333, 0.356], ["C", 0.6667, 0.6667, 0.356], ["C", 0.8333, 0.0, 0.356], ["C", 0.6667, 0.1667, 0.356], ["C", 0.8333, 0.5, 0.356], ["C", 0.0, 0.8333, 0.356], ["C", 0.0, 0.3333, 0.356], ["H", 0.1667, 0.6667, 0.3332], ["H", 0.3333, 0.0, 0.3332], ["H", 0.1667, 0.1667, 0.3332], ["H", 0.3333, 0.5, 0.3332], ["H", 0.5, 0.8333, 0.3332], ["H", 0.5, 0.3333, 0.3332], ["H", 0.6667, 0.6667, 0.3332], ["H", 0.8333, 0.0, 0.3332], ["H", 0.6667, 0.1667, 0.3332], ["H", 0.8333, 0.5, 0.3332], ["H", 0.0, 0.8333, 0.3332], ["H", 0.0, 0.3333, 0.3332], ["Si", 0.0031, 0.5011, 0.9984], ["Si", 0.1656, 0.8308, 0.0016], ["Si", 0.9976, 0.9954, 0.9987], ["Si", 0.1633, 0.3296, 0.9983], ["Si", 0.335, 0.6654, 0.9984], ["Si", 0.3323, 0.1679, 0.0016], ["Si", 0.5015, 0.5015, 0.9999], ["Si", 0.6661, 0.8329, 0.9988], ["Si", 0.4974, 0.0003, 0.9993], ["Si", 0.6685, 0.3375, 0.9989], ["Si", 0.834, 0.6628, 0.0008], ["Si", 0.8328, 0.172, 0.9994], ["C", 0.1687, 0.6661, 0.0133], ["C", 0.3319, 0.9995, 0.0141], ["C", 0.1631, 0.1626, 0.0133], ["C", 0.3321, 0.4972, 0.0125], ["C", 0.4994, 0.8338, 0.0125], ["C", 0.4999, 0.334, 0.0134], ["C", 0.667, 0.6667, 0.0135], ["C", 0.8325, 0.0002, 0.0125], ["C", 0.6628, 0.1672, 0.0126], ["C", 0.8343, 0.4971, 0.0139], ["C", 0.9987, 0.8306, 0.0137], ["C", 0.0001, 0.3332, 0.0135], ["Si", 0.1674, 0.6665, 0.0533], ["Si", 0.3336, 0.0001, 0.0539], ["Si", 0.1657, 0.1664, 0.0534], ["Si", 0.3332, 0.4996, 0.0529], ["Si", 0.5002, 0.8338, 0.053], ["Si", 0.5006, 0.3341, 0.0535], ["Si", 0.667, 0.6672, 0.0534], ["Si", 0.8337, 0.0005, 0.0529], ["Si", 0.6662, 0.1672, 0.0531], ["Si", 0.834, 0.4994, 0.0535], ["Si", 0.9998, 0.8332, 0.0537], ["Si", 0.0006, 0.3341, 0.0532], ["C", 0.1667, 0.5, 0.067], ["C", 0.3333, 0.8333, 0.067], ["C", 0.1667, 1.0, 0.067], ["C", 0.3333, 0.3333, 0.067], ["C", 0.5, 0.6667, 0.067], ["C", 0.5, 0.1667, 0.067], ["C", 0.6667, 0.5, 0.067], ["C", 0.8333, 0.8333, 0.067], ["C", 0.6667, 1.0, 0.067], ["C", 0.8333, 0.3333, 0.067], ["C", 0.0, 0.6667, 0.067], ["C", 0.0, 0.1667, 0.067], ["Si", 0.1667, 0.5, 0.1073], ["Si", 0.3333, 0.8333, 0.1073], ["Si", 0.1667, 1.0, 0.1073], ["Si", 0.3333, 0.3333, 0.1073], ["Si", 0.5, 0.6667, 0.1073], ["Si", 0.5, 0.1667, 0.1073], ["Si", 0.6667, 0.5, 0.1073], ["Si", 0.8333, 0.8333, 0.1073], ["Si", 0.6667, 1.0, 0.1073], ["Si", 0.8333, 0.3333, 0.1073], ["Si", 0.0, 0.6667, 0.1073], ["Si", 0.0, 0.1667, 0.1073], ["C", 0.1667, 0.6667, 0.1208], ["C", 0.3333, 0.0, 0.1208], ["C", 0.1667, 0.1667, 0.1208], ["C", 0.3333, 0.5, 0.1208], ["C", 0.5, 0.8333, 0.1208], ["C", 0.5, 0.3333, 0.1208], ["C", 0.6667, 0.6667, 0.1208], ["C", 0.8333, 0.0, 0.1208], ["C", 0.6667, 0.1667, 0.1208], ["C", 0.8333, 0.5, 0.1208], ["C", 0.0, 0.8333, 0.1208], ["C", 0.0, 0.3333, 0.1208], ["Si", 0.1667, 0.6667, 0.161], ["Si", 0.3333, 0.0, 0.161], ["Si", 0.1667, 0.1667, 0.161], ["Si", 0.3333, 0.5, 0.161], ["Si", 0.5, 0.8333, 0.161], ["Si", 0.5, 0.3333, 0.161], ["Si", 0.6667, 0.6667, 0.161], ["Si", 0.8333, 0.0, 0.161], ["Si", 0.6667, 0.1667, 0.161], ["Si", 0.8333, 0.5, 0.161], ["Si", 0.0, 0.8333, 0.161], ["Si", 0.0, 0.3333, 0.161], ["C", 1.0, 0.5, 0.1743], ["C", 0.1667, 0.8333, 0.1743], ["C", 0.0, 0.0, 0.1743], ["C", 0.1667, 0.3333, 0.1743], ["C", 0.3333, 0.6667, 0.1743], ["C", 0.3333, 0.1667, 0.1743], ["C", 0.5, 0.5, 0.1743], ["C", 0.6667, 0.8333, 0.1743], ["C", 0.5, 1.0, 0.1743], ["C", 0.6667, 0.3333, 0.1743], ["C", 0.8333, 0.6667, 0.1743], ["C", 0.8333, 0.1667, 0.1743], ["Si", 1.0, 0.5, 0.2146], ["Si", 0.1667, 0.8333, 0.2146], ["Si", 0.0, 0.0, 0.2146], ["Si", 0.1667, 0.3333, 0.2146], ["Si", 0.3333, 0.6667, 0.2146], ["Si", 0.3333, 0.1667, 0.2146], ["Si", 0.5, 0.5, 0.2146], ["Si", 0.6667, 0.8333, 0.2146], ["Si", 0.5, 1.0, 0.2146], ["Si", 0.6667, 0.3333, 0.2146], ["Si", 0.8333, 0.6667, 0.2146], ["Si", 0.8333, 0.1667, 0.2146], ["C", 0.1667, 0.6667, 0.2281], ["C", 0.3333, 0.0, 0.2281], ["C", 0.1667, 0.1667, 0.2281], ["C", 0.3333, 0.5, 0.2281], ["C", 0.5, 0.8333, 0.2281], ["C", 0.5, 0.3333, 0.2281], ["C", 0.6667, 0.6667, 0.2281], ["C", 0.8333, 0.0, 0.2281], ["C", 0.6667, 0.1667, 0.2281], ["C", 0.8333, 0.5, 0.2281], ["C", 0.0, 0.8333, 0.2281], ["C", 0.0, 0.3333, 0.2281], ["H", 0.1667, 0.6667, 0.2509], ["H", 0.3333, 0.0, 0.2509], ["H", 0.1667, 0.1667, 0.2509], ["H", 0.3333, 0.5, 0.2509], ["H", 0.5, 0.8333, 0.2509], ["H", 0.5, 0.3333, 0.2509], ["H", 0.6667, 0.6667, 0.2509], ["H", 0.8333, 0.0, 0.2509], ["H", 0.6667, 0.1667, 0.2509], ["H", 0.8333, 0.5, 0.2509], ["H", 0.0, 0.8333, 0.2509], ["H", 0.0, 0.3333, 0.2509], ["Y", 0.1753, 0.5564, 0.9306], ["Y", 0.1811, 0.2019, 0.7749], ["O", 0.6608, 0.3425, 0.6181], ["O", 0.3483, 0.6716, 0.7661], ["Y", 0.826, 0.0244, 0.9396], ["O", 0.5181, 0.4989, 0.6175], ["O", 0.7912, 0.4922, 0.6626], ["O", 0.0479, 0.5661, 0.7757], ["Ge", 0.3216, 0.0006, 0.9501], ["Y", 0.145, 0.6484, 0.6478], ["Y", 0.2276, 0.2321, 0.9276], ["O", 0.648, 0.8147, 0.8489], ["O", 0.3444, 0.815, 0.6736], ["Ge", 0.5955, 0.6361, 0.8402], ["Ge", 0.4446, 0.5853, 0.7792], ["O", 0.9877, 0.9766, 0.964], ["O", 0.9278, 0.1249, 0.8447], ["O", 0.2966, 0.451, 0.917], ["Y", 0.8724, 0.645, 0.6992], ["O", 0.0806, 0.125, 0.7308], ["O", 0.1332, 0.1305, 0.6731], ["O", 0.663, 0.8302, 0.9642], ["O", 0.981, 0.8289, 0.8818], ["O", 0.9961, 0.6131, 0.8482], ["Ge", 0.999, 0.3889, 0.7638], ["O", 0.2665, 0.8477, 0.8042], ["O", 0.0162, 0.5093, 0.9647], ["O", 0.357, 0.4106, 0.7682], ["O", 0.0212, 0.2784, 0.7877], ["O", 0.3432, 0.6609, 0.9641], ["O", 0.6679, 0.3544, 0.9641], ["O", 0.3141, 0.0997, 0.7667], ["Ge", 0.085, 0.7448, 0.8748], ["O", 0.9924, 0.4969, 0.6186], ["O", 0.2629, 0.8624, 0.8641], ["O", 0.8268, 0.2876, 0.7469], ["O", 0.5043, 0.0091, 0.6226], ["O", 0.5169, 0.5073, 0.9647], ["O", 0.0018, 0.0825, 0.9091], ["Ge", 0.6728, 0.7939, 0.7334], ["O", 0.5177, 0.3578, 0.9185], ["Y", 0.8828, 0.0298, 0.6923], ["Ge", 0.6657, 0.4916, 0.6378], ["Ge", 0.5376, 0.3796, 0.881], ["O", 0.3701, 0.3153, 0.7054], ["O", 0.3315, 0.1735, 0.6215], ["O", 0.5328, 0.7351, 0.708], ["Y", 0.3339, 0.0066, 0.6534], ["O", 0.5284, 0.2075, 0.6741], ["O", 0.3381, 0.6705, 0.6211], ["O", 0.0655, 0.6664, 0.9087], ["Y", 0.4898, 0.868, 0.8734], ["O", 0.7395, 0.6152, 0.8277], ["O", 0.6824, 0.4592, 0.7178], ["Ge", 0.6553, 0.4905, 0.9442], ["O", 0.7233, 0.6408, 0.9206], ["O", 0.7165, 0.4226, 0.8728], ["O", 0.5239, 0.5363, 0.8718], ["Ge", 0.2209, 0.7241, 0.7783], ["O", 0.239, 0.0034, 0.9193], ["Ge", 0.1268, 0.2486, 0.8412], ["Y", 0.9813, 0.7966, 0.9314], ["O", 0.681, 0.9082, 0.9033], ["O", 0.3711, 0.7301, 0.9071], ["O", 0.5406, 0.4705, 0.6664], ["O", 0.2433, 0.8149, 0.7437], ["O", 0.999, 0.9788, 0.6193], ["O", 0.8215, 0.6647, 0.6185], ["Y", 0.5127, 0.6708, 0.9284], ["O", 0.833, 0.648, 0.9664], ["O", 0.1206, 0.4348, 0.7335], ["O", 0.1711, 0.8415, 0.9661], ["O", 0.3289, 0.1579, 0.9664], ["O", 0.8316, 0.1718, 0.6187], ["Y", 0.3134, 0.6897, 0.7133], ["O", 0.1735, 0.1333, 0.8205], ["O", 0.8242, 0.1799, 0.9656], ["O", 0.1678, 0.3395, 0.6184], ["Ge", 0.8102, 0.5053, 0.8408], ["O", 0.1869, 0.8377, 0.619], ["Y", 0.8634, 0.9427, 0.8736], ["O", 0.7923, 0.3719, 0.818], ["Ge", 0.2111, 0.1455, 0.7068], ["O", 0.5501, 0.0569, 0.846], ["O", 0.6958, 0.0194, 0.672], ["O", 0.4027, 0.2285, 0.8644], ["Ge", 0.6887, 0.103, 0.7516], ["O", 0.7477, 0.9911, 0.7345], ["Ge", 0.0592, 0.4191, 0.6978], ["Y", 0.7398, 0.2248, 0.6531], ["O", 0.6194, 0.7048, 0.766], ["O", 0.8029, 0.8179, 0.6666], ["Ge", 0.3482, 0.0089, 0.7411], ["O", 0.156, 0.3109, 0.9644], ["O", 0.8322, 0.8079, 0.7214], ["O", 0.4516, 0.5869, 0.8164], ["O", 0.2729, 0.0185, 0.7073], ["Ge", 0.5485, 0.3563, 0.6944], ["Y", 0.343, 0.0453, 0.8343], ["Y", 0.5499, 0.8184, 0.6543], ["O", 0.0511, 0.5814, 0.6958], ["Ge", 0.9274, 0.8282, 0.6418], ["O", 0.0427, 0.7975, 0.6638], ["Y", 0.2982, 0.346, 0.651], ["Y", 0.7556, 0.1596, 0.8239], ["O", 0.4757, 0.0008, 0.9638], ["O", 0.5279, 0.0599, 0.7326], ["O", 0.6507, 0.0518, 0.7861], ["O", 0.2249, 0.4917, 0.6784], ["O", 0.9216, 0.2618, 0.6848], ["O", 0.6674, 0.8252, 0.6177]]}, "definitions": "The barrier for holes is the channel's valence edge less the insulator's, and that for electrons is the insulator's conduction edge less the channel's. By our own rule, the glass's valence edge passes over one filled level for every 20 anions, which in oxides usually puts it 0.2 to 0.7 eV under the highest, and with nitrogen can put it further. Its conduction edge passes over up to as many empty levels that are spread over fewer than ten atoms.", "run_times": ["r²SCAN and HSE06 on the channel's crystal (8 atoms): 8 s on 16 vCPUs (Intel Xeon).", "melt, quench and vibrations of the glass with PET-MAD, 6 runs (110 atoms): 1,279 to 2,156 s each on 4 vCPUs (AMD EPYC, Intel Xeon).", "r²SCAN relaxation of the glass in the DFT code, 6 runs (110 atoms): 194 to 451 s each on 16 vCPUs (AMD EPYC, Intel Xeon).", "levels of the glass in the DFT code, once with HSE06 and twice with dielectric-dependent PBE0, 6 runs (110 atoms): 304 to 824 s each on 16 vCPUs (AMD EPYC, Intel Xeon).", "melt and quench of the insulator on the channel with PET-MAD, 10 runs (279 atoms): 930 to 4,121 s each on 16 vCPUs (AMD EPYC).", "r²SCAN relaxation of the stack in the DFT code, 10 runs (375 atoms): 166 to 498 s each on 16 vCPUs (AMD EPYC, Intel Xeon)."]}